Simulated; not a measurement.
{"formula": "Mg3In2F8", "space_group": "C2/m", "property": "Seebeck coefficient against doping and temperature", "of": {"carriers": "electrons"}, "method": {"name": "Boltzmann equation at a constant relaxation time, on r²SCAN's bands with spin–orbit coupling and without rVV10", "program": "The DFT code and BoltzTraP2 26.3.1", "known_error": "In our only tests with gaps over 1 eV in r²SCAN, on three oxides and TiCoSb, whose gaps reach 2.2 eV, it fell short of all 14 measured coefficients, typically by a third."}, "notes": ["BoltzTraP2 interpolated the bands from 453 k-points that symmetry leaves distinct, and misses further points near the edges by about 1 meV.", "Each mass is that of one parabolic band with as many electrons and the same conductivity or Seebeck coefficient.", "While one sign of carrier conducts, the coefficient depends on how the relaxation time changes with energy, and not on its length. The second set of values has scattering in proportion to the density of states, which in doped crystals missed measurements by more, nearly always falling short, and sometimes had the wrong sign.", "The highest power factor is sought among the dopings of 10¹⁷ to 10²¹ per cm³ that give the coefficient the carriers' own sign, and leave the Fermi level within 0.5 eV of the gap.", "Doping only moves the Fermi level in the static crystal's bands, which is crude at 10²¹ per cm³. Phonon drag and polarons are left out, and whether the crystal can be so doped or so heated isn't calculated.", "The remaining notes are on the crystal's structure and ground state.", "The gap of a halide in r²SCAN+rVV10 is typically 25 to 35% too narrow, by our tests."], "caution": "Some of these results are doubtful; see the notes after them.", "values": {"net_doping_per_cm3": [1e+18, 1e+19, 1e+20, 1e+21], "seebeck_coefficient_microvolt_per_K": {"300 K": [-581, -384, -196, -59], "600 K": [-672, -474, -279, -103], "900 K": [-718, -520, -323, -134]}, "seebeck_coefficient_with_scattering_by_density_of_states_microvolt_per_K": {"300 K": [-529, -333, -154, -53], "600 K": [-633, -435, -245, -93], "900 K": [-689, -491, -296, -121]}, "seebeck_coefficient_by_axis_microvolt_per_K": {"best conducting": {"300 K": [-577, -379, -191, -58], "600 K": [-667, -469, -274, -101], "900 K": [-713, -515, -318, -131]}, "second": {"300 K": [-594, -397, -209, -62], "600 K": [-684, -486, -290, -107], "900 K": [-727, -529, -331, -138]}, "third": {"300 K": [-521, -323, -131, -3], "600 K": [-591, -393, -197, -27], "900 K": [-632, -434, -237, -58]}}, "conductivity_over_relaxation_time_1e18_per_ohm_m_s": {"300 K": [0.031, 0.31, 3.0, 30], "600 K": [0.03, 0.3, 3.0, 30], "900 K": [0.03, 0.3, 3.0, 30]}, "conductivity_over_relaxation_time_by_axis_1e18_per_ohm_m_s": {"best conducting": {"300 K": [0.051, 0.51, 5.0, 45], "600 K": [0.048, 0.48, 4.7, 45], "900 K": [0.046, 0.46, 4.6, 45]}, "second": {"300 K": [0.037, 0.37, 3.7, 43], "600 K": [0.04, 0.4, 4.0, 43], "900 K": [0.041, 0.41, 4.2, 43]}, "third": {"300 K": [0.0046, 0.045, 0.35, 0.98], "600 K": [0.0025, 0.024, 0.22, 0.89], "900 K": [0.0017, 0.016, 0.15, 0.79]}}, "fermi_level_above_the_conduction_band_bottom_eV": {"300 K": [-0.11, -0.05, 0.02, 0.17], "600 K": [-0.28, -0.16, -0.03, 0.17], "900 K": [-0.46, -0.28, -0.1, 0.15]}, "conductivity_mass_in_electron_masses": {"300 K": [0.91, 0.91, 0.94, 0.95], "600 K": [0.94, 0.94, 0.95, 0.95], "900 K": [0.95, 0.95, 0.95, 0.95]}, "seebeck_mass_in_electron_masses": {"300 K": [2.0, 2.0, 2.0, 2.0], "600 K": [2.0, 2.0, 2.0, 1.9], "900 K": [1.9, 1.9, 1.9, 1.7]}, "highest_power_factor_over_relaxation_time_1e10_W_per_m_K2_s": {"300 K": 13, "600 K": 35, "900 K": 55}, "doping_at_that_power_factor_per_cm3": {"300 K": 4e+20, "600 K": 5e+20, "900 K": 7e+20}, "seebeck_coefficient_at_that_power_factor_microvolt_per_K": {"300 K": -113, "600 K": -147, "900 K": -158}, "gap_of_these_bands_eV": 2.93}, "structure": {"cell": {"a": 14.447, "b": 5.971, "c": 5.167, "beta": 109.3}, "sites": [["Mg", "2a", 0, 0, 0], ["Mg", "4h", 0, 0.2558, 0.5], ["In", "4i", 0.3115, 0, 0.8328], ["F", "4i", 0.071, 0, 0.3971], ["F", "4i", 0.4184, 0, 0.5617], ["F", "8j", 0.076, 0.2389, 0.8963]], "relaxed_in": "r²SCAN+rVV10", "starting_structure": "a calculated one from the Alexandria database"}, "ground_state": {"method": "r²SCAN+rVV10", "program": "dft", "energy_above_hull_meV_per_atom": 83, "magnetic_order": "none"}, "notes_on_the_results": {"notes": ["The bands have a gap of 2.93 eV, against a gap of 2.95 eV without spin–orbit coupling.", "Within 0.3 eV of their bottom, the conduction bands have minima at the zone-boundary point k = (0.5, 0.5, −0.5) (2 valleys). Here k is in the reciprocal axes of the conventional cell. Valleys with a barrier of under 15 meV between them count as one.", "The values without an axis are for grains of all orientations side by side. In so low a symmetry the axes are the conductivity's principal ones, which are found anew at each doping and temperature. It can conduct under 5% as well along the third as it does at best, so the coefficient there is of little use."]}, "run_times": {"this_property": ["r²SCAN single point, 2 runs (13 atoms): 9 s (48 k-points) and 13 s (200 k-points) on 4 vCPUs (AMD EPYC).", "r²SCAN single point with band energies (13 atoms, 48 k-points, bands at 105 k-points): 11 s on 16 vCPUs (AMD EPYC).", "r²SCAN single point with band energies, 3 runs (13 atoms, 48 k-points): from 9 s (bands at 15 k-points) to 12 s (bands at 45 k-points) on 4 vCPUs (AMD EPYC), summing to 32 s.", "r²SCAN+SOC single point with band energies, 3 runs (13 atoms, 48 k-points): from 10 s (bands at 58 k-points) to 70 s (bands at 248 k-points) on 16 vCPUs, summing to 1.7 min.", "BoltzTraP2, band interpolation and Boltzmann transport (13 atoms, 4 bands, 453 irreducible k-points): 6 s on 4 vCPUs (AMD EPYC).", "BoltzTraP2, band interpolation and search for valleys (13 atoms, 4 bands, 453 irreducible k-points): 5 s on 4 vCPUs (AMD EPYC).", "Together these used 34 vCPU-minutes."]}}